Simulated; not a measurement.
{"formula": "Ta3Ir", "space_group": "Pm-3n", "property": "optical response and colour of a metal", "method": {"name": "r²SCAN", "program": "dft", "known_error": "In our tests on 21 metals, its reflectance near 633 nm missed the measured one by 4 percentage points in the median, but by 19 to 28 in copper, TiN and AuAl₂, and in an earlier test by 38 in VN."}, "notes": ["The spectrum is that of independent particles, without local fields or spin–orbit coupling. The free electrons' damping isn't calculated, but taken as 0.1 eV. The transitions between bands are smeared by 0.1 eV, and their lifetimes, which would smooth peaks and dips, are left out.", "A reflectance is a flat surface's at normal incidence, and the colour is that of its mirror reflection in daylight. They and ε are means over polarisations. The film is free-standing and has that mean ε, and the sunlight is AM1.5G. The sphere is far smaller than the wavelength, and a value for a range is a mean over photon energy.", "The lowest plasmon is taken as the first energy at which ε₁ rises through zero with an ε₂ under 2, or under 5 if that zero is sharp. The strongest peak of energy loss can lie far higher. Over 8 eV ε₁ often grazes zero, so the plasmon can be many eV wide, and another zero could have counted. Its energy hasn't been tested against measurement."], "structure": {"cell": {"a": 5.14}, "sites": [["Ta", "6c", 0.25, 0, 0.5], ["Ir", "2a", 0, 0, 0]], "relaxed_in": "r²SCAN", "starting_structure": "a calculated one from the Alexandria database"}, "values": {"unscreened_plasma_energy_of_free_electrons_eV": 3.81, "lowest_plasmon_eV": 23.36, "interband_onset_eV": null, "reflectance_percent": {"450 nm": 68, "550 nm": 62, "633 nm": 60, "650 nm": 60}, "permittivity_at_633_nm": {"ε1": 7.0, "ε2": 36}, "interband_ε2": {"0.5 eV": 95, "0.75 eV": 61, "1 eV": 54, "1.25 eV": 38, "1.5 eV": 36, "2 eV": 36, "3 eV": 19, "5 eV": 9.2}, "colour_CIELAB": {"L*": 83, "a*": 0, "b*": -4, "C*": 4}, "sunlight_absorbed_by_an_opaque_piece_percent": 37, "daylight_through_a_10_nm_film_percent": 11, "absorption_of_a_small_sphere_in_water_um2_per_um3": {"400 to 700 nm": 8.6, "700 to 1350 nm": 3.4}, "mean_interband_ε2_from_800_to_2500_nm": 54}, "ground_state": {"method": "r²SCAN", "program": "dft", "energy_above_hull_meV_per_atom": 0, "magnetic_order": "none"}, "notes_on_the_results": {"notes": ["The mean ε₁ first rises through zero at 0.34 eV, but with an ε₂ of 60 that is too damped to count as a plasmon. The lowest zero that is sharp, or has little loss, is the plasmon at 23.36 eV.", "Up to 8 eV, the mean ε₂ of the transitions between bands has local peaks of 100 at 0.6 eV and 11 at 5.9 eV. It is already over 1 at 0.3 eV, the lowest energy that is looked at, so no onset is given. A clear window, in which it stays under 1 just above the plasmon, is looked for only where the plasmon lies under 5 eV.", "The absorption of a small sphere of it in water has no strong, clear peak between 0.5 and 5 eV, but rises to 52 μm² per μm³ by 5 eV. The sphere's plasmon needs ε₁ near −3.5 and a small ε₂."]}, "run_times": {"this_property": ["r²SCAN single point with independent-particle optics (8 atoms, 500 k-points, 81 empty bands): 2.5 min on 4 vCPUs (AMD EPYC)."]}}